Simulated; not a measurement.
{"formula": "SrYNpO6", "space_group": "P-31c", "property": "refractive index and optical absorption", "method": {"name": "r²SCAN with spin–orbit coupling, by independent particles, with the shift that would give HSE06's gap without the coupling, and without excitons, local fields or phonons", "program": "dft", "known_error": "In our tests it missed 15 measured gaps of compounds of Tl, Pb or Bi by 0.4 eV on average, mostly too low, and eight refractive indices were 4% too high."}, "notes": ["Each transition is smeared by 0.1 eV, which limits how well an onset is placed.", "The remaining notes are on the crystal's structure and ground state.", "Where empty 5f levels set the gap, that in r²SCAN can be far narrower than a hybrid functional's, and we haven't tested it against measurement.", "With spin–orbit coupling a gap in r²SCAN is usually too narrow, so it needn't be nearer the real one than the gap without."], "caution": "Some of these results are doubtful; see the notes after them.", "values": {"refractive_index_at_long_wavelengths": 1.98, "electronic_permittivity": 3.91, "refractive_index_at_589_nm": 2.05, "refractive_index_at_589_nm_by_polarisation": {"across c": 2.1, "along c": 1.94}, "birefringence_at_long_wavelengths": 0.146, "birefringence_at_589_nm": 0.162, "abbe_number": 17, "onset_of_direct_absorption_at_1_per_μm_eV": 2.93, "onset_above_band_gap_eV": 0.03, "onset_of_direct_absorption_at_10_per_μm_eV": 4.32, "direct_absorption_at_589_nm_per_μm": 0, "efficiency_of_an_ideal_solar_cell_0.5_μm_thick_by_direct_absorption_percent": 4.9}, "structure": {"cell": {"a": 5.809, "c": 9.96}, "sites": [["Sr", "2b", 0, 0, 0], ["Y", "2c", "1/3", "2/3", 0.25], ["Np", "2d", "2/3", "1/3", 0.25], ["O", "12i", 0.0309, 0.3825, 0.6425]], "relaxed_in": "r²SCAN", "starting_structure": "a calculated one from the Alexandria database"}, "ground_state": {"method": "r²SCAN", "program": "dft", "energy_above_hull_meV_per_atom": 96, "magnetic_order": "none"}, "notes_on_the_results": {"notes": ["Every transition is moved up by 1.69 eV, which without the coupling would make the least direct gap 3.24 eV, as in HSE06. The coupling narrows r²SCAN's least direct gap by 0.32 eV, to 1.23 eV, which the shift makes 2.92 eV. It narrows r²SCAN's band gap by 0.32 eV, and the same change turns the 3.22 eV in HSE06 into 2.90 eV.", "Up to 10 eV, the mean ε₂, smoothed by 0.1 eV, has 5 peaks, of which the lowest in energy and the most prominent are 0.36 at 3.1 eV, 4.2 at 5.0 eV, 6.2 at 7.7 eV and 4.9 at 9.0 eV.", "Sunlight (AM1.5G) offers 2.5 mA/cm² above the band gap of 2.90 eV, of which a film 500 nm thick on a mirror, with no reflection at its front, absorbs 2.1. With only the radiative loss of a perfect absorber with that gap, a film's efficiency would be 4.9%. That is as uncertain as the absorption near the edge.", "Without the coupling, by the same functional and shift, absorption would reach 1 per μm at 3.28 eV, which is 0.06 eV above its band gap of 3.22 eV; the index at 589 nm would be 2.05; the Abbe number would be 20.0; a film's efficiency would be 2.0%.", "With an empty 5f shell, the real absorption can begin far under HSE06's gap. UO₃'s begins about 1 eV under it (Wei et al., Chem. Sci. 16, 6744, 2025), and uranyl salts absorb from 2.5 eV (Skrodzki et al., Sci. Rep. 8, 11629, 2018), though our HSE06 gives UO₂F₂ a gap of 5.0 eV. The shift exceeds the unshifted direct gap with the coupling, so the strength of the absorption near the edge is uncertain. r²SCAN misplaces the f levels of Np, so the transitions from or to them are unreliable."]}, "run_times": {"this_property": ["r²SCAN single point (18 atoms, 48 k-points): 11 s on 4 vCPUs (Intel Xeon).", "HSE06 single point with band energies (18 atoms, 48 k-points, bands at 4 k-points): 79 s on 16 vCPUs (AMD EPYC).", "r²SCAN+SOC single point with band energies (18 atoms, 48 k-points, with a search for the band edges over many further k-points): 2.4 min on 16 vCPUs (AMD EPYC).", "r²SCAN+SOC single point with independent-particle optics (18 atoms, 48 k-points, 3,072-point k-mesh for the optics, 208 empty bands): 30 min on 32 vCPUs (AMD EPYC).", "r²SCAN single point with independent-particle optics (18 atoms, 48 k-points, 3,072-point k-mesh for the optics, 104 empty bands): 4.1 min on 16 vCPUs (AMD EPYC).", "r²SCAN single point with independent-particle optics (18 atoms, 75 k-points, 104 empty bands, k·p interpolation between the k-points): 6.5 min on 4 vCPUs (AMD EPYC).", "Together these used 18 vCPU-hours."]}}